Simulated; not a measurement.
{"formula": "Ge3Se2S", "space_group": "C2/m", "property": "surface energy and work function", "of": {"face": "(1 0 -1)", "termination": "Ge3Se2S, with Ge3Se2S at 2.77 Å beneath it as cut"}, "method": {"name": "r²SCAN on a slab", "program": "dft", "known_error": "In our r²SCAN tests, work functions were 0.2 eV too low on average and up to 0.7 (37 faces of 16 crystals), and five elements' mean surface energies within 21% of measurement; compounds' are untested."}, "notes": ["The surface stress is rough: in our test on one face of a metal, it went from 0.8 to 1.9 N/m with the mesh and the thickness.", "The cut breaks 8.6 Ge–Se (2.73 to 2.84 Å) and 4.3 Ge–S (2.71 Å) bonds per nm², for the two new faces together.", "The slab is bare and stoichiometric. A learned potential (PET-OMat) chose its cut and starting positions, from which r²SCAN relaxed it, with its middle held. A reconstruction may have been missed, and no other thickness was tried."], "caution": "Some of these results are doubtful; see the notes after them.", "values": {"surface_energy_J_per_m2": null, "work_function_eV": null, "tensile_surface_stress_averaged_over_directions_N_per_m": -0.9, "outer_atoms_move_out_from_slab_middle_A": {"Ge": -0.22, "S": -0.25, "Se": -0.13}}, "structure": {"cell": {"a": 6.788, "b": 11.805, "c": 6.798, "beta": 109.53}, "sites": [["Ge", "4i", 0.2469, 0, 0.7544], ["Ge", "8j", 0.2504, 0.1699, 0.2622], ["Se", "2a", 0, 0, 0], ["Se", "2d", 0, 0.5, 0.5], ["Se", "4g", 0, 0.3372, 0], ["S", "4h", 0, 0.172, 0.5]], "relaxed_in": "r²SCAN", "starting_structure": "a calculated one from the Alexandria database", "slab": {"atoms": 48, "thickness_A": 11.1, "surface_cell": {"a": 7.84, "b": 11.81, "gamma": 90.0}}}, "ground_state": {"method": "r²SCAN", "program": "dft", "energy_above_hull_meV_per_atom": 128, "magnetic_order": "none"}, "notes_on_the_results": {"notes": ["Relaxed in a learned potential, the crystal would itself distort in this face's cell. That may have lowered the surface energy by up to 0.03 J/m², so it isn't given as a value. The slab's free planes may have distorted too, so its other values are less sure.", "The crystal has next to no gap, but the slab has one of 0.80 eV, and its Fermi level is taken at the middle of that. So its levels are unreliable, and aren't given as values.", "The atoms of so soft a crystal can stay where the learned potential left them, with forces under the limit, so the outer atoms' moves are unsure.", "The remaining notes are on the crystal's structure and ground state.", "The ground state's bands, in r²SCAN, touch or overlap only slightly, and that functional can close a real gap."]}, "run_times": {"this_property": ["The learned potential PET-OMat, first guess at the structure, which DFT may not use (12 atoms): 11 s on 4 vCPUs (AMD EPYC).", "The learned potential PET-OMat, screening and relaxations of candidate slabs, 3 runs (at most 112 atoms): from 82 s (1 face) to 7.4 min (17 faces) on 16 vCPUs (AMD EPYC), summing to 11 min.", "r²SCAN relaxation in a fixed cell, 4 runs (cell with vacuum): from 36 s (24 atoms, 36 k-points, 5 steps) to 89 s (48 atoms, 20 k-points, 5 steps) on 16 vCPUs (AMD EPYC), summing to 3.9 min.", "r²SCAN single point, 7 runs: from 21 s (12 atoms, 704 k-points) to 89 s (48 atoms, 35 k-points, cell with vacuum) on 16 vCPUs (AMD EPYC), summing to 6.0 min.", "r²SCAN single point with band energies, 4 runs (cell with vacuum): from 47 s (24 atoms, 64 k-points, bands at 13 k-points) to 1.8 min (48 atoms, 35 k-points, bands at 17 k-points) on 16 vCPUs (AMD EPYC), summing to 5.2 min.", "Together these used 7.0 vCPU-hours.", "These runs were for 4 cuts of its faces together."]}}